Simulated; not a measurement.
{"formula": "SmAlO3", "space_group": "Pnma", "property": "the electronic and static permittivities, Born charges and optical vibrations at Γ", "method": {"name": "the dielectric response, starting from the crystal as relaxed in PBE", "program": "our DFT code", "run_in": "PBE", "as_run": ["Our DFT code calculated the response to a field and the vibrations at Γ by perturbation theory in PBE, for the relaxed crystal."], "by_quantity": ["birefringence: PBE, of the electrons alone, at long wavelengths; in size", "refractive index: PBE, of the electrons alone, at long wavelengths"], "in_general": "Perturbation theory gives the electronic permittivity and, except in most magnets, the Born charges. Where it can't take the ground state's functional, another stands in. Harmonic vibrations give the ions' part. Against measurements, r²SCAN's electronic permittivity was typically 5% off (HSE06's 2%), at worst 31% high or 66% low, and the top frequency 3%. Across 120 crystals, r²SCAN's static permittivity was typically 4% off below 20, and 21% above. Our DFT code gives the electrons' response and force constants. A repeat uses VASP. Our own scripts take slopes where runs give only forces or Berry phases, impose symmetry and sum rules, find the modes, and apply Gonze and Lee's formulas.", "caveats": ["Our PAW files hold the 4f electrons of Sm in the core, as those of a trivalent ion, so its 4f moments and levels are left out unless a method treats that shell by name."]}, "notes": ["Our DFT code calculated the response to a field and the vibrations at Γ by perturbation theory in PBE, for the relaxed crystal."], "values": {"electronic_permittivity": 4.37, "static_permittivity": 20.4, "refractive_index": 2.089, "birefringence": 0.041, "lowest_optical_vibration_at_Γ_in_cm⁻¹": 88, "highest_vibration_at_Γ_without_the_longitudinal_shift_in_cm⁻¹": 711, "highest_vibration_at_Γ_with_the_longitudinal_shift_in_cm⁻¹": 711}, "structure": {"cell": {"a": 5.36, "b": 7.542, "c": 5.319}, "sites": [["Sm", "4c", 0.0358, 0.25, 0.4912], ["Al", "4a", 0, 0, 0], ["O", "4c", 0.4865, 0.25, 0.5719], ["O", "8d", 0.2186, 0.5386, 0.7195]], "relaxed_in": "PBE", "starting_structure": "a measured one from the Crystallography Open Database"}, "notes_on_the_results": {"notes": ["Electronic permittivity ε∞, with the ions held: 4.37 along a, 4.28 along b and 4.45 along c, with a mean of 4.37. Well below the gap and above the vibrations, the mean gives a refractive index of 2.089, and the birefringence is 0.041.", "Born charges in e, as means over directions: Sm +4.08, Al +2.98, O1 −2.35 (principal values −2.56, −2.39 and −2.10), O2 −2.35.", "Static permittivity, with the ions free and the cell held: 21.5 along a, 19.4 along b and 20.2 along c, with a mean of 20.4. Of the 16.0 that the ions add to the mean, 3.66 comes from the vibration at 192 cm⁻¹ (kinetic energy 49% O, 34% Sm and 16% Al), 3.34 from that at 202 cm⁻¹ (51% O, 32% Sm and 18% Al) and 3.29 from that at 196 cm⁻¹ (52% O, 32% Sm and 16% Al). The lowest vibration that adds 0.1 or more is at 128 cm⁻¹ (90% Sm), and adds 0.29. The polar vibrations' mean frequency, weighted by what each adds and taken over inverse squares, is 225 cm⁻¹.", "Optical vibrations at Γ, without the longitudinal shift, run from 88 to 711 cm⁻¹, and number 57. The lowest one's kinetic energy is 91% Sm, and the highest one's 100% O. With the field that a long polar wave brings, the polar vibrations reach 708 cm⁻¹ at most, so the highest frequency is still the 711 of one that isn't polar."]}, "run_times": {"this_calculation": ["Our DFT code, PBE DFPT Γ-point phonons, permittivity and Born charges with their ground state (20 atoms, 54 k-points, 96-point k-mesh for the field's response in a reduced basis): 3.3 min on 16 vCPUs (AMD EPYC)."]}}